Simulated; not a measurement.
{"formula": "Sr2BiCuO6", "space_group": "C2/m", "property": "band gap under pressure", "method": {"name": "r²SCAN, from cells of slightly less and more volume with the shape and atoms relaxed, at 0 K", "program": "dft", "known_error": "In our tests of r²SCAN on nine mostly stiff crystals without moments, the gap's dE/d ln V was on average 1.0 eV from the measured one and its dE/dP 7 meV per GPa, though a soft crystal's error per GPa can be many times that."}, "notes": ["The slopes leave out spin–orbit coupling, which can change them.", "The remaining notes are on the crystal's structure and ground state.", "In our tests on oxides and fluorides of Cu or Ag that is beyond divalent, the gap in r²SCAN was typically 45 to 65% narrower than HSE06's, which may itself be too wide."], "caution": "Some of these results are doubtful; see the notes after them.", "values": {"gap_slope_with_pressure_meV_per_GPa": null, "gap_slope_with_log_volume_eV": null, "least_direct_gap_slope_with_log_volume_eV": 1.49, "hydrostatic_bulk_modulus_GPa": 92.8}, "structure": {"cell": {"a": 11.239, "b": 5.442, "c": 5.128, "beta": 115.25}, "sites": [["Sr", "4i", 0.2577, 0, 0.7921], ["Bi", "2a", 0, 0, 0], ["Cu", "2d", 0, 0.5, 0.5], ["O", "4i", 0.1963, 0, 0.2717], ["O", "8j", 0.0665, 0.2679, 0.7847]], "relaxed_in": "r²SCAN", "starting_structure": "a calculated one from the Alexandria database"}, "ground_state": {"method": "r²SCAN", "program": "dft", "energy_above_hull_meV_per_atom": 60, "band_gap_eV": 0.97, "band_gap_with_spin_orbit_eV": 0.98, "magnetic_order": "none"}, "notes_on_the_results": {"notes": ["With 2% less and more volume (steps of 0.02 in ln V), and the shape and atoms relaxed, the pressure changes by +1.68 and −2.03 GPa, which is a bulk modulus of 92.8 GPa. Each 1% of volume changes a by 0.72%, b by 0.20% and c by −0.39%, and the angles too.", "The r²SCAN gap changes by −3 meV when squeezed and by −5 meV when stretched. Those make no single slope. The squeezed side alone gives a dE/d ln V of 0.17 eV and the stretched side −0.26, and neither counts as a result.", "The least direct gap changes by −32 meV when squeezed and by +27 meV when stretched, so its dE/d ln V is 1.49 eV and its dE/dP is −16.0 meV per GPa."]}, "run_times": {"this_property": ["r²SCAN relaxation in a fixed cell, 9 runs (10 atoms, 288 k-points): from 8 s (3 steps) to 16 s (4 steps) on 16 vCPUs, summing to 1.9 min.", "r²SCAN single point with band energies, 3 runs (10 atoms, bands at 43 k-points): from 11 s to 12 s (both of those: 180 k-points) on 4 vCPUs (AMD EPYC), summing to 34 s.", "Together these used 32 vCPU-minutes."]}}